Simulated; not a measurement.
{"formula": "YSc2Zr", "space_group": "C2/m", "property": "Bader charges", "method": {"name": "r²SCAN, with Bader's analysis of the density", "program": "our DFT code", "known_error": "In our tests on over 100 crystals, our DFT code's and VASP's mean charges of an element differed by 0.01 e in the median, and by about 0.3 e at most, in perchlorates, where our DFT code's match a calculation with all the electrons."}, "notes": ["Sites are numbered by element in the order of the structure's list, and are given only where an element's atoms differ by 0.05 e or more.", "A Bader charge is not an oxidation state: in a salt it's usually smaller, and in an alloy it also counts how the atoms share the space.", "Our own script averages the atoms' charges, and gives any maximum of the density on a bond between two like atoms of a non-metal or metalloid to those atoms."], "caution": "Some of these results are doubtful; see the notes after them.", "values": {"mean_charges_e": null}, "structure": {"cell": {"a": 15.39, "b": 3.333, "c": 8.355, "beta": 95.94}, "sites": [["Y", "4i", 0.1439, 0, 0.4369], ["Sc", "4i", 0.2339, 0, 0.8313], ["Sc", "4i", 0.458, 0, 0.2628], ["Zr", "4i", 0.0896, 0, 0.0618]], "relaxed_in": "r²SCAN", "starting_structure": "a calculated one from the Alexandria database"}, "ground_state": {"method": "r²SCAN", "program": "our DFT code", "energy_above_hull_meV_per_atom": 62, "magnetic_order": "antiferromagnetic", "kind_of_order_is_decided_in_this_method": false}, "notes_on_the_results": {"notes": ["A run for this analysis departs from the ground state's: a moment differs by 0.24 μB. So one of the two isn't converged, or they are in different states. For that reason its figures, which follow, don't count as the crystal's values.", "Bader charges, in e, as each element's mean: Y +0.26, Sc +0.81 and Zr −1.88.", "Where an element's atoms differ, their charges by site are: Sc1 +0.86 and Sc2 +0.77.", "The atoms' regions have mean volumes, in Å³, of: Y 29.5, Sc 18.9 and Zr 39.2.", "The remaining notes are on the crystal's structure and ground state.", "The magnetic order is undecided, since the lowest states are too close to rank with confidence. DFT often gives a metal weak moments that the real one lacks, so this one's may not be real."]}, "run_times": {"this_property": ["Our DFT code, r²SCAN single point with Bader charges (16 atoms, 240 k-points, spin-polarised): 39 min on 16 vCPUs (AMD EPYC)."]}}